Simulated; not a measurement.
{"fragment": "CH2C", "formula": "C2H2", "face": "β-Mo₂N(001)", "about": "Part of a network of reactions for the thermal atomic layer deposition of Mo2N on itself. The slab was cut from the crystal at rev-vdW-DF2's lattice (a = 4.244, c = 7.987 Å), and is 10.3 Å thick, with its lowest 67% of atoms held and Mo and N outermost. In rev-vdW-DF2 it had the lowest surface energy of 12 endings with the film's own formula, of 8 low-index faces that aren't polar, each in its smallest cell. In rev-vdW-DF2's tests of this slab with Cl, CO and an adatom, a finer k-mesh than the energies' moved an energy of adsorption by up to 0.03 eV (1.3%), a wider cell (where the site was the same) by 0.01 eV (0.4%), and more held layers by 0.01 eV (0.6%), where the percentages are of those energies' mean size. In rev-vdW-DF2 3.5% of the bulk crystal's phonon modes are imaginary, down to 125i cm⁻¹, so it may distort, though this slab didn't. By that functional's static energies this ending would take up more N wherever the film is stable, so a lone fragment here binds to a face that would probably be partly covered. Vibrations are taken on a rigid slab, so by the reduced mass the stretch of a bond to one of its N, other than H's, can be a quarter or more too low. The film is taken to be this form of the crystal, though it may grow in another, or be amorphous.", "method": "Plane-wave PAW DFT. rev-vdW-DF2 made the structures and vibrations, from starts that learned potentials proposed, and r²SCAN+rVV10, optB88-vdW and RPBE are single points on those structures. optB88-vdW is close kin to rev-vdW-DF2, so their agreement shows little, and RPBE has no dispersion, so it binds large fragments too weakly. A star marks what is adsorbed. Each fragment is alone in its cell on a clean face, where a film that grows is crowded and rough. Energies are electronic, with no zero-point energy unless they say so. The slab is Mo72N36, with its lowest 72 atoms held, in a cell of 1.08 nm² by 25 Å, with a dipole correction. Its k-mesh is 2×2 shifted for structures and 3×3 shifted for energies, which are extrapolated from a Gaussian smearing of 0.2 eV. Each energy had a search for lower electronic states. rev-vdW-DF2's also tested for a magnet, and the other methods have spin only where it found one. Free molecules and solids were relaxed in rev-vdW-DF2 too, in cells and meshes of their own, and each method has one cutoff for them and the slab. Atoms count as bonded within 1.22 times the sum of their covalent radii plus 0.1 Å, and hollows of different stacking aren't told apart. Wavenumbers are with the slab held still, so by the reduced mass the stretch of a bond to one of its atoms is too low, by up to about half where that atom is much the lighter.", "search": "The learned potential PET-MAD relaxed 40 starts, which were made by docking it at random sites. It then tried 16 changes to the lowest. Another learned potential relaxed 96 more starts. DFT relaxed 2 of the proposed structures.", "known_errors": ["Against 9 binding energies of H, O and small molecules on Ru, Rh and Ir, derived from measurements, the mean absolute error was 0.33 eV (29% of the mean size) in rev-vdW-DF2, 0.49 (43%) in r²SCAN+rVV10, 0.33 (29%) in optB88-vdW and 0.29 (25%) in RPBE. In rev-vdW-DF2, all of them were too strong. RPBE's error is mostly that of NH₃ and two alkanes, which it binds too weakly or not at all. In rev-vdW-DF2, 7 differences between them of over 0.2 eV (0.61 on average) were 25% off, and 100% had the right sign. So rev-vdW-DF2 missed our pass mark (0.2 eV and 25%, with differences under 50% off and 85% right in sign). Trends between faces are barely tested. No measured case had a halogen, a precursor or a large ligand, or was on Mo or a compound.", "A random 75 early fragments were searched again, about three times as hard and from another seed. In rev-vdW-DF2 that found a state over 0.1 eV lower (3% of a mean formation energy) in 6 of them, by at most 0.8 eV. The larger ones among them had had about 50 to 65 starts on PET-MAD, where later ones have 112."], "formation_energy_eV": {"reaction": "2 CH4(g) → CH2C* + 3 H2(g)", "rev-vdW-DF2": 1.2, "r²SCAN+rVV10": 1.4, "optB88-vdW": 1.26, "RPBE": 1.98, "range": "0.78 eV, 53% of their mean size (0.20 eV without RPBE)", "signs": "agree"}, "in_rev-vdW-DF2": {"bonded": "C to 4 Mo; C to 1 Mo", "bonds_to_the_slab_Å": {"C1–Mo(s)": [2.19, 2.22, 2.22, 2.3], "C2–Mo(s)": [2.29]}, "own_bonds_Å": {"C1–C2": 1.44, "C2–H3": 1.1, "C2–H4": 1.1}, "bader_charge_e": -1.06, "bader_charges_e": {"C1": -0.86, "C2": -0.22, "H3": 0.01, "H4": 0.01}, "work_function_eV": {"clean": 4.15, "with_it": 4.18}, "d_band_centre_of_the_bonded_atoms_when_clean_eV": -0.3, "largest_move_of_a_slab_atom_Å": 0.17, "wavenumbers_cm-1": "205 252 345 417 484 622 819 982 1128 1418 2947 3009", "poses_and_their_eV_above_it_on_the_structures_mesh": [["C to 4 Mo; C to 1 Mo", 0.0], ["C to 4 Mo; C to 1 Mo", 0.22]], "structure_Å": "C1 0.00 0.00 0.76; C2 0.69 0.68 1.82; H3 1.47 0.17 2.40; H4 0.18 1.47 2.40; Mo(s) 1.38 1.37 -0.25; Mo(s) -1.47 -1.46 -0.24; Mo(s) -1.47 1.32 -0.25; Mo(s) 1.31 -1.48 -0.26"}, "run_times": ["a search for a fragment's poses with the learned potential PET-MAD (112 atoms): 216 s on 16 vCPUs (Intel Xeon).", "relaxations with a learned potential, and not DFT (112 atoms): 13 s on one shared H100.", "rev-vdW-DF2 relaxation of a slab, 3 runs (108 to 112 atoms): 56 to 90 s each on 16 vCPUs (AMD EPYC).", "rev-vdW-DF2 single point on a slab, with a search for lower electronic states, 3 runs (108 to 112 atoms): 35 to 473 s each on 16 vCPUs (AMD EPYC, Intel Xeon).", "r²SCAN+rVV10 single point on a slab, with a search for lower electronic states, 2 runs (108 to 112 atoms): 228 to 332 s each on 16 vCPUs (AMD EPYC, Intel Xeon).", "optB88-vdW single point on a slab, with a search for lower electronic states, 2 runs (108 to 112 atoms): 142 to 247 s each on 16 vCPUs (Intel Xeon).", "RPBE single point on a slab, with a search for lower electronic states, 2 runs (108 to 112 atoms): 180 to 378 s each on 16 vCPUs (Intel Xeon).", "rev-vdW-DF2 force constants of an adsorbate by finite differences in the DFT code (112 atoms): 657 s on 16 vCPUs (AMD EPYC)."]}